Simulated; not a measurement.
{"formula": "CaAs2O6", "space_group": "P-31m", "property": "point defect", "of": {"defect": "W on As's site"}, "method": {"name": "HSE06 supercell at one k-point, with the atoms held where r²SCAN left them after a search in PBEsol, and corrected for its size", "program": "VASP 6.6.1, with our DFT code for the band gap and the permittivities, and pydefect 0.10.1 for the correction", "known_error": "Twenty donors' levels were 0.13 eV from measured ones on average, but the eight deeper than 0.1 eV were 0.3 off and the worst 1.2."}, "notes": ["Charges from +1 to −1 were calculated, in a supercell of 72 atoms whose images lie 9.7 Å apart. There, at one mean-value k-point, away from Γ, VASP relaxed eight defect structures with PBEsol, and then, with r²SCAN, the best at each charge that the defect held. A relaxation stops, often at its first step in the second functional, once it is predicted to gain under 4 meV more in the first or 8 meV in the second, and that gain is counted. One that runs out of steps may have up to 50 meV left. The size correction (after Kumagai and Oba) uses a static permittivity of 7.0 to 11.1 by axis.", "Where W has a partly filled d or f shell, its levels are less sure, since its structures and spins are r²SCAN's, and a hybrid too can misplace such a shell.", "Only the nearest neighbours are listed, so longer bonds may be left out.", "The remaining notes are on the crystal's structure and ground state.", "The gap in r²SCAN is typically 20 to 30% too narrow, by our tests."], "caution": "Some of these results are doubtful; see the notes after them.", "structure": {"cell": {"a": 4.841, "c": 5.098}, "sites": [["Ca", "1a", 0, 0, 0], ["As", "2d", "1/3", "2/3", 0.5], ["O", "6k", 0.3769, 0, 0.2981]], "relaxed_in": "r²SCAN", "starting_structure": "a calculated one from the Materials Project"}, "values": {"host_band_gap_eV": 5.71, "stable_charges": null, "transition_levels": [{"charges": "+1/0", "above_valence_band_eV": 3.5, "below_conduction_band_eV": 2.21}, {"charges": "0/-1", "above_valence_band_eV": null, "below_conduction_band_eV": null}]}, "ground_state": {"method": "r²SCAN", "program": "our DFT code", "energy_above_hull_meV_per_atom": 0, "magnetic_order": "none"}, "notes_on_the_results": {"notes": ["VASP then ran HSE06 on three of the defect's structures and on the perfect cell, with the atoms held. Those are the states that were stable in r²SCAN or might become so, and the hybrid hasn't tested any other charge. The valence-band top is the perfect cell's highest level, moved by r²SCAN's step from its k-point to the true top, and the gap of 5.7 eV is HSE06's by our DFT code.", "The study in r²SCAN has these doubts. At a charge of −1, but for the move of the conduction-band bottom to HSE06's, electrons are bound hardly more deeply than in the perfect crystal, if at all, and may lie on the host. So that charge isn't counted. Whether a charge more negative than 0 is stable isn't known, since that turns on an energy that this method can't give. The hybrid ran only on its structures, so a level beside a charge of −1 isn't settled here either.", "As the Fermi level rises through the gap, the defect's charge seems to go from +1 to 0, then −1. (+1/0) lies 3.50 eV above the valence-band top and 2.21 eV below the conduction-band bottom. (0/−1) isn't settled, and came out 5.70 eV above the valence-band top and 0.01 eV below the conduction-band bottom.", "Counting from the valence-band top, the study from r²SCAN's energies, in the same gap, has (+1/0) at 3.68 eV; (0/−1) at 5.43 eV. Not all of that study's levels are settled.", "At a charge of +1, it has 6 O at 1.92 Å, where As had 6 O at 1.84 Å. At a charge of 0, with one unpaired electron and 87% of the atoms' spin on one W, it has 6 O at 1.96 Å, where As had 6 O at 1.84 Å. At a charge of −1, it has 6 O at 1.83 to 2.01 Å, where As had 6 O at 1.84 Å.", "At a charge of −1, HSE06 leaves a force of 0.8 eV/Å, net of any in the perfect cell, on an atom, so that state might gain up to some tenths of an eV by relaxing.", "HSE06 often makes so wide a gap too narrow, by a few tenths of an eV or, in the widest, by over 2 eV, so levels may lie further from one edge or both than is given, and one just inside the true gap may be missed."]}, "run_times": {"this_property": ["Our DFT code, r²SCAN single point (9 atoms, 5×5×5 k-mesh): 6 s on 4 vCPUs (AMD EPYC).", "Our DFT code, HSE06 single point with band energies (9 atoms, 4×4×4 k-mesh, bands at 4 k-points): 21 s on 16 vCPUs (AMD EPYC).", "Our DFT code, r²SCAN single point with band energies (9 atoms, 6×6×6 k-mesh, bands at 4 k-points): 7 s on 4 vCPUs (AMD EPYC).", "Our DFT code, r²SCAN DFPT Γ-point phonons, permittivity and Born charges with their ground state (9 atoms, 5×5×5 k-mesh, further k-points of its own for the field's response): 11 s on 16 vCPUs (AMD EPYC).", "pydefect, finite-size charge corrections, 9 runs: 2 to 3 s each on 4 vCPUs, summing to 20 s.", "Its runs, timed or not, include those on the perfect crystal, and the semilocal search for the defect's structures."]}}